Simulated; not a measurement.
{"formula": "PbYCuS3", "space_group": "Pnma", "property": "elastic stiffness", "method": {"name": "r²SCAN, from the stresses under strains of about 1% with the atoms relaxed, at 0 K", "program": "dft", "known_error": "In our tests of r²SCAN on semiconductors and insulators without moments, the bulk modulus was typically 6% from the measured one (167 crystals), and the shear modulus 4%, mostly too high (57)."}, "notes": ["The constants are the independent ones, in Voigt's notation, with x along a and y in the plane of a and b.", "The first three moduli are a polycrystal's, as Hill's means of Reuss's and Voigt's bounds, and they give the sound speeds and the Debye temperature. The hydrostatic bulk modulus is a single crystal's, in the limit of zero pressure. The minimum conductivity is Cahill's estimate of what vibrations alone would carry in the same solid fully disordered, at high temperature, and isn't the crystal's.", "An elastically stable crystal can still have unstable vibrations.", "The values leave out spin–orbit coupling.", "The remaining notes are on the crystal's structure and ground state.", "r²SCAN puts Cu's and Ag's filled d levels too high, so such a compound's gap is typically 0.6 to 1.1 eV too narrow, and can close.", "With spin–orbit coupling a gap in r²SCAN is usually too narrow, so it needn't be nearer the real one than the gap without."], "values": {"bulk_modulus_GPa": 59.3, "shear_modulus_GPa": 30.7, "young_modulus_GPa": 78.6, "poisson_ratio": 0.28, "elastically_stable": true, "elastic_constants_GPa": {"C11": 112, "C12": 26.9, "C13": 38.1, "C22": 129, "C23": 42.7, "C33": 82.8, "C44": 34.9, "C55": 21.0, "C66": 32.0}, "density_g_per_cm3": 5.79, "hydrostatic_bulk_modulus_GPa": 58.8, "bulk_modulus_bounds_GPa": [58.8, 59.8], "shear_modulus_bounds_GPa": [29.5, 31.9], "universal_anisotropy_index": 0.43, "bulk_over_shear_modulus": 1.93, "young_moduli_along_x_y_z_GPa": [93.5, 106, 60.6], "linear_compressibilities_along_x_y_z_per_TPa": [5.42, 4.17, 7.43], "longitudinal_sound_speed_km_per_s": 4.16, "transverse_sound_speed_km_per_s": 2.3, "mean_sound_speed_km_per_s": 2.57, "debye_temperature_K": 273, "minimum_lattice_thermal_conductivity_W_per_m_K": 0.63}, "measured": ["Measured on CuYPbS3 (orthorhombic): density 5.818 g/cm³ (calculated from lattice parameters, X-ray diffraction)."], "structure": {"cell": {"a": 10.284, "b": 3.919, "c": 12.97}, "sites": [["Pb", "4c", 0.2187, 0.25, -0.0005], ["Y", "4c", 0.4801, 0.25, 0.2399], ["Cu", "4c", 0.2672, 0.25, 0.7213], ["S", "4c", 0.0947, 0.25, 0.6082], ["S", "4c", 0.2347, 0.25, 0.3256], ["S", "4c", 0.4532, 0.25, 0.6189]], "relaxed_in": "r²SCAN", "starting_structure": "a calculated one from the Materials Project"}, "ground_state": {"method": "r²SCAN", "program": "dft", "energy_above_hull_meV_per_atom": 0, "magnetic_order": "none"}, "run_times": {"this_property": ["r²SCAN relaxation in a fixed cell for the elastic constants, 6 runs (24 atoms, 40 k-points): from 54 s to 4.1 min (both of those: 5 steps) on 4 vCPUs, summing to 14 min.", "r²SCAN relaxation in a fixed cell for the elastic constants (24 atoms, 40 k-points, 1 step): 7 s on 16 vCPUs (AMD EPYC).", "Together these used 57 vCPU-minutes."]}}